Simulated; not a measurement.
{"material": "amorphous Ge₁₃Se₅₃S₂₆Te₈", "nominal_atomic_percent": {"Ge": 13.0, "S": 26.0, "Se": 53.0, "Te": 8.0}, "how_its_cells_were_made": "A learned potential (a NEP) cooled 6 melts of about 100 atoms (starting temperature 1200 K) at 0.7 K/ps, under 0.3 GPa, and another, PET-MAD, annealed them. VASP, in r²SCAN+rVV10 without spin, then relaxed each glass's atoms and volume at 0 K. The melts were cooled under a load, which was chosen to bring six trial glasses near their measured densities. So fast a quench leaves more disorder than a real glass has, and the composition may really crystallise or unmix.", "cell": "Number 3 of 6. One cell's values scatter about the glass's.", "atoms_in_the_cell": {"Ge": 13, "S": 26, "Se": 53, "Te": 8}, "structure": {"method": "A learned potential's quench, last relaxed in r²SCAN+rVV10 by our DFT code.", "cubic_cell_side_angstrom": 14.383, "positions_angstrom": {"Ge": [[9.87, 11.76, 10.17], [8.5, 7.65, 4.48], [7.97, 12.93, 13.04], [7.93, 9.62, 12.18], [10.1, 8.86, 1.85], [4.64, 9.15, 6.41], [4.13, 10.66, 3.89], [0.42, 13.48, 4.35], [10.36, 4.84, 5.11], [0.32, 10.22, 13.93], [12.98, 4.41, 3.02], [5.99, 1.02, 0.12], [13.59, 7.8, 1.27]], "S": [[7.39, 10.98, 13.9], [9.72, 13.06, 8.31], [5.95, 8.55, 12.05], [9.03, 9.66, 3.64], [4.89, 9.95, 8.51], [13.58, 4.87, 10.81], [10.74, 4.31, 2.97], [2.23, 6.46, 11.6], [4.32, 0.77, 7.78], [11.64, 7.02, 9.05], [7.96, 10.67, 10.17], [13.56, 4.88, 5.14], [7.5, 7.56, 6.48], [11.85, 7.7, 2.63], [2.83, 11.39, 11.68], [11.99, 11.65, 2.25], [2.42, 11.14, 13.61], [0.18, 8.52, 8.03], [4.2, 9.73, 1.89], [5.98, 10.35, 5.11], [4.95, 1.5, 9.59], [0.55, 2.07, 0.81], [4.83, 13.82, 13.43], [10.52, 7.04, 5.37], [11.12, 13.37, 2.9], [7.78, 2.46, 4.46]], "Se": [[8.18, 0.13, 0.42], [8.12, 4.25, 5.69], [0.32, 13.69, 12.72], [3.77, 11.8, 8.35], [6.43, 6.39, 12.0], [10.86, 2.48, 10.18], [0.24, 5.74, 1.88], [13.11, 2.22, 2.03], [11.84, 10.47, 9.74], [13.23, 11.86, 12.99], [7.83, 0.84, 6.06], [5.42, 13.31, 7.34], [1.94, 0.63, 1.79], [5.85, 3.03, 13.22], [7.73, 6.3, 2.74], [3.79, 7.61, 2.52], [0.45, 13.19, 2.0], [0.47, 9.72, 1.87], [11.35, 5.24, 13.89], [2.13, 2.89, 9.93], [2.53, 1.82, 12.02], [9.85, 8.46, 12.66], [2.3, 3.71, 5.44], [12.06, 3.87, 6.43], [3.52, 3.35, 13.5], [13.65, 8.15, 13.28], [9.21, 4.24, 13.05], [9.56, 4.06, 9.07], [8.68, 7.42, 0.61], [13.72, 1.05, 5.18], [0.36, 0.54, 7.23], [14.17, 3.05, 9.74], [10.86, 10.68, 0.56], [11.59, 14.17, 8.44], [10.35, 12.92, 4.93], [5.29, 6.89, 6.19], [1.31, 9.53, 9.83], [2.63, 13.62, 5.27], [2.54, 9.71, 5.4], [5.0, 5.42, 10.37], [1.53, 13.19, 10.83], [5.22, 1.25, 2.34], [9.99, 6.11, 10.22], [3.88, 12.95, 3.4], [4.89, 3.62, 2.56], [6.18, 4.63, 8.52], [6.9, 2.52, 9.35], [9.7, 2.16, 12.32], [3.04, 8.06, 10.21], [6.18, 13.68, 11.68], [8.04, 13.29, 4.81], [10.13, 13.15, 12.06], [13.55, 11.67, 5.48]], "Te": [[13.64, 12.56, 7.86], [13.14, 3.84, 13.0], [2.3, 6.29, 5.58], [4.77, 3.24, 5.09], [0.76, 6.26, 7.94], [5.01, 6.44, 0.66], [2.53, 7.14, 13.87], [10.88, 8.96, 7.87]]}}, "density": {"method": "The volume that VASP's r²SCAN+rVV10 gave after the learned potential's quench.", "known_error": "It was about 4% under the measured density in 32 chalcogenide glasses and films.", "g_per_cm3": 3.9}, "thermal_conductivity": {"method": "Calculated by the harmonic theory of Allen and Feldman, in r²SCAN+rVV10 without spin, by our plane-wave PAW DFT code. That relaxed the cell's atoms again at its volume, to 0.003 eV/Å, and found its force constants by perturbation theory, at 300 eV and Γ. They were interpolated to 4×4×4 wavevectors, with the long-ranged forces of the Born charges. A mode's diffusivity sums its couplings to the others by the heat flux, and we gave that sum's delta function a Gaussian's standard deviation of 0.42 meV, which is four spacings of the lower half of the modes. The modes have Bose–Einstein statistics, and the structure is frozen at every temperature. Anharmonicity, the long free paths of sound waves, any electrons' heat and a film's interfaces are left out.", "known_error": "It usually reads low, and it failed its check on changes. For about 35 chalcogenide glasses and films at room temperature, it gave a median of about 0.75 of the measured value, and 0.6 to 1.15 for eight in ten. Most bulk selenides read about 0.7, as did Ge₂Sb₂Te₅, the best-measured film, while one laboratory's films and two Te-rich glasses mostly read high. It followed the changes among bulk Ge–Ga–Se glasses, but among like tellurides it did worse than assuming none. Other temperatures are unchecked, and many such glasses soften or crystallise below 600 K.", "at_300_k_w_per_m_k": 0.137, "along_x_y_and_z_at_300_k_w_per_m_k": [0.137, 0.156, 0.118], "by_temperature_w_per_m_k": {"100 K": 0.127, "150 K": 0.133, "200 K": 0.135, "250 K": 0.136, "300 K": 0.137, "400 K": 0.138, "500 K": 0.138, "600 K": 0.138}}, "dielectric_response": {"method": "Perturbation theory in r²SCAN+rVV10 by our DFT code, on one shifted k-point, with the ions' part from the harmonic modes at Γ. One soft mode can dominate that part in a cell.", "known_error": "These weren't checked against measurements, and defect levels in a quenched cell's gap can inflate them. In 99 chalcogenide cells the electronic constant was a median 6% above that of a method in VASP, and the static one 9%. In this cell, the program warned that the k-points may be too few for this response.", "electronic_dielectric_constant": 7.14, "static_dielectric_constant": 10.4, "mean_born_charges_e": {"Ge": 2.52, "S": -0.91, "Se": -0.3, "Te": 0.83}}, "run_times": ["r²SCAN+rVV10 relaxation, perturbation theory with a field and Allen–Feldman sums in our DFT code (100 atoms): 1,062 s on 16 vCPUs (AMD EPYC)."]}